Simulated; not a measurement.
{"formula": "Pb2ScNbO6", "space_group": "P2_1/c", "property": "electric field gradients and quadrupole couplings", "method": {"name": "r²SCAN", "program": "dft", "known_error": "In our tests on 74 crystals, 83 quadrupole couplings of various elements lay typically 10% from the measured ones, and within 25% four times in five, though small ones can be far off."}, "notes": ["The gradients are for atoms at rest. Vzz is the tensor's principal value of largest size. A coupling is the size of eQVzz/h, for the isotope's tabulated quadrupole moment Q (Stone, IAEA, INDC(NDS)-0833, 2021). A site's number counts its element's sites in the structure's order.", "Spin–orbit coupling is left out, which can move the gradients at and beside Pb. In our tests it moved some heavy elements' by next to nothing, and Bi's in Bi₂Se₃ by over half.", "We haven't compared a gradient at Pb with measurement, so the known error doesn't cover it.", "The remaining notes are on the crystal's structure and ground state.", "The gap in r²SCAN is typically 20 to 30% too narrow, by our tests.", "With spin–orbit coupling a gap in r²SCAN is usually too narrow, so it needn't be nearer the real one than the gap without."], "structure": {"cell": {"a": 5.765, "b": 5.735, "c": 9.905, "beta": 125.41}, "sites": [["Pb", "4e", 0.2604, 0.0073, 0.751], ["Sc", "2a", 0, 0, 0], ["Nb", "2d", 0.5, 0, 0.5], ["O", "4e", 0.1969, 0.0035, 0.2576], ["O", "4e", 0.2752, 0.727, 0.0344], ["O", "4e", 0.3094, 0.2381, 0.0338]], "relaxed_in": "r²SCAN", "starting_structure": "a calculated one from the Alexandria database"}, "values": {"sites": {"Pb": {"Vzz_1e21_V_per_m2": -8.59, "asymmetry": 0.37}, "Sc": {"Vzz_1e21_V_per_m2": 0.62, "asymmetry": 0.71, "isotope": "45Sc", "quadrupole_coupling_size_MHz": 3.29, "highest_NQR_line_MHz": 0.668}, "Nb": {"Vzz_1e21_V_per_m2": -1.81, "asymmetry": 0.67, "Vzz_axis": "at 18° to its shortest bond (to O)", "isotope": "93Nb", "quadrupole_coupling_size_MHz": 14.0, "highest_NQR_line_MHz": 2.25}, "O1": {"Vzz_1e21_V_per_m2": -1.09, "asymmetry": 0.4, "isotope": "17O", "quadrupole_coupling_size_MHz": 0.675, "highest_NQR_line_MHz": 0.197}, "O2": {"Vzz_1e21_V_per_m2": -1.16, "asymmetry": 0.73, "isotope": "17O", "quadrupole_coupling_size_MHz": 0.718, "highest_NQR_line_MHz": 0.199}, "O3": {"Vzz_1e21_V_per_m2": -1.19, "asymmetry": 0.65, "isotope": "17O", "quadrupole_coupling_size_MHz": 0.736, "highest_NQR_line_MHz": 0.206}}}, "ground_state": {"method": "r²SCAN", "program": "dft", "energy_above_hull_meV_per_atom": 24, "magnetic_order": "none"}, "notes_on_the_results": {"notes": ["By Löwdin's projections, Nb's d orbitals hold 3.04 electrons, and dxy + dx²−y² − (dxz + dyz)/2 − dz² is −0.02, with z along the axis of Vzz. These counts move charge from anions to cations, so they compare only between sites with like neighbours, and to about 0.03 electron. A positive imbalance makes Vzz more positive, but uneven p orbitals, which aren't counted, often outweigh it."]}, "run_times": {"this_property": ["r²SCAN single point with electric field gradients (20 atoms, 150 k-points): 15 s on 16 vCPUs (Intel Xeon).", "r²SCAN single point (20 atoms, 150 k-points): 14 s on 16 vCPUs (Intel Xeon).", "Together these used 7.7 vCPU-minutes."]}}